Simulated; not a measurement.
{"formula": "Ho6CoTe2", "space_group": "P-62m", "property": "relaxed structure and formation energy", "method": {"name": "r²SCAN+rVV10", "program": "our DFT code", "known_error": "On compounds with a large volume per atom in our tests, it missed measured formation enthalpies by 0.06 eV per atom and volumes by 1.7% on average. Its competing phases and elements may have used any of our builds. Put on one zero, their energies agreed within 0.13 meV per atom in nine of ten, but about one magnetic run in fifty ended in another state."}, "notes": ["A learned potential took the relaxation's first steps, and DFT finished it. No distortion of lower symmetry was looked for, except any that an order of spins or orbitals brings, so the crystal may be unstable against one.", "The values with spin–orbit coupling rest on a further run, with no atom moved and the spins started along c. All the others leave it out. The coupling's change in the states at the Fermi level is from a coarse mesh of k-points, which in our tests left it up to 0.06 per eV per atom off.", "The hull is built from a list of measured and predicted phases of these elements, in the same method. Most of those were relaxed by a learned potential and then loosely by DFT, which in a few left the potential's cell as it was.", "The states at the Fermi level are averaged over about 0.1 eV.", "A label such as Ho1 counts that element's sites, in the structure's order.", "Our list of phases has no other structure of this formula, so none was compared.", "Ho is calculated as trivalent, with its 4f electrons held in the core, so their moment and levels are left out. Its PAW file is pslibrary's, regenerated with an added f projector that was set by agreement with VASP.", "Its values with spin–orbit coupling are our DFT code's without it, plus the changes that VASP finds in r²SCAN, since our DFT code can't add it with our PAW files that hold 4f electrons in the core.", "r²SCAN+rVV10 can give a metal moments that are too large, or that the real one lacks, and can choose the wrong order."], "caution": "Some of these results are doubtful; see the notes after them.", "values": {"formation_energy_eV_per_atom": -0.741, "energy_above_hull_meV_per_atom": 11, "band_gap_eV": 0.0, "states_at_fermi_level_per_eV_per_atom": 0.82, "unenhanced_sommerfeld_coefficient_mJ_per_K2_per_mol_of_atoms": 1.94, "density_g_per_cm3": 9.47, "volume_Å3_per_atom": 25.39, "magnetic_order_without_4f_moments": "ferromagnetic", "kind_of_order_is_decided_in_this_method": false, "net_moment_without_4f_moments_μB_per_formula_unit": 2.06, "formation_energy_with_spin_orbit_eV_per_atom": -0.737, "band_gap_with_spin_orbit_eV": 0.0, "states_at_fermi_level_with_spin_orbit_per_eV_per_atom": 0.77, "dimensions_of_bonding": 3, "is_polar": false, "nearest_neighbours_Å": {"Ho–Co": 2.75, "Ho–Te": 3.18}, "neighbours": {"Ho1": "4 Te at 3.18 Å, 1 Co at 3.27 Å and 6 Ho (4 at 3.46 and 2 at 3.59 Å)", "Ho2": "2 Co at 2.75 Å (91° apart), 2 Te at 3.22 Å and 8 Ho (2 at 3.34, 4 at 3.46 and 2 at 3.59 Å)", "Co": "9 Ho (6 at 2.75 and 3 at 3.27 Å)", "Te": "9 Ho (6 at 3.18 and 3 at 3.22 Å)"}, "shortest_distances_of_other_pairs_Å": {"Co–Co": 3.91}, "lowest_mixture_of_other_formulas": [{"formula": "Ho5Co2Te2", "space_group": "Cmcm", "share_of_atoms": 0.375, "formation_energy_eV_per_atom": -0.798, "structure_is_by_analogy": true}, {"formula": "Ho6CoTe5", "space_group": "C2/m", "share_of_atoms": 0.333, "formation_energy_eV_per_atom": -1.359, "structure_is_by_analogy": true}, {"formula": "Ho", "share_of_atoms": 0.292}], "energy_above_that_mixture_meV_per_atom": 11}, "structure": {"cell": {"a": 8.214, "c": 3.91}, "sites": [["Ho", "3f", 0.3986, 0, 0], ["Ho", "3g", 0.7652, 0, 0.5], ["Co", "1a", 0, 0, 0], ["Te", "2d", "1/3", "2/3", 0.5]], "relaxed_in": "r²SCAN+rVV10", "before_relaxation": {"source": "a calculated one from the Materials Project", "space_group": "P-62m", "cell": {"a": 8.271, "c": 3.937}, "sites": [["Ho", "3f", 0.3984, 0, 0], ["Ho", "3g", 0.7657, 0, 0.5], ["Co", "1a", 0, 0, 0], ["Te", "2d", "1/3", "2/3", 0.5]]}}, "notes_on_the_results": {"notes": ["Through its 4 Te, Ho1 shares edges with 8 Ho, and corners with 16 Ho (Ho–Te–Ho 65 to 142°). Through its 2 Te, Ho2 shares edges with 2 Ho, and corners with 12 Ho (Ho–Te–Ho 65 to 142°). That count leaves out Co.", "The formation energy is relative to hcp Ho (with weak ferromagnetic 5d moments in r²SCAN+rVV10; another order or stacking of that metal may lie slightly lower), ferromagnetic fcc Co (lower in r²SCAN+rVV10 than its usual form) and trigonal Te.", "The relaxed crystal is itself among the listed phases, one from the Materials Project, and the Materials Project or the COD lists a sample in its space group.", "Formation energies here have false steps from one lanthanide to the next. The energy above the hull mostly cancels these steps. These calculations overstate the lanthanides' contraction.", "The magnetic order is undecided, since the lowest states are too close to rank with confidence.", "Its lanthanide's own metal may have a lower magnetic order or stacking than we have counted, which could raise the energy above the hull slightly."]}, "run_times": {"relaxation_and_ground_state": ["Our DFT code, r²SCAN+rVV10 single point, 4 runs (9 atoms): from 12 s (250 k-points, light settings) to 59 s (300 k-points, spin-polarised, light settings) on 4 vCPUs (AMD EPYC), summing to 2.3 min.", "Our DFT code, r²SCAN+rVV10 single point, 5 runs (spin-polarised): from 13 s (9 atoms, 360 k-points, light settings) to 1.8 min (18 atoms, 234 k-points) on 16 vCPUs (AMD EPYC), summing to 5.4 min.", "Our DFT code, r²SCAN+rVV10 relaxation (9 atoms, 250 k-points, spin-polarised, 5 steps): 27 s on 16 vCPUs (AMD EPYC).", "Our DFT code, r²SCAN+rVV10 single point, 2 runs (18 atoms, spin-polarised, light settings): 20 s (5×5×5 k-mesh) and 41 s (180 k-points) on 16 vCPUs (AMD EPYC).", "Our DFT code, r²SCAN+rVV10 single point with band energies (9 atoms, 468 k-points, bands at 108 k-points, spin-polarised): 52 s on 16 vCPUs (AMD EPYC)."]}}